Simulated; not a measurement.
{"formula": "C18H16Cl2N2O10", "space_group": "P-1", "property": "orbital make-up of the electronic states", "method": {"name": "r²SCAN+rVV10, with Löwdin's projections of the states", "program": "our DFT code", "known_error": "In our tests on 61 crystals, our DFT code and VASP agreed within 0.05 eV on a centre and 1 point on a share nine times in ten, but another choice of orbitals often changes a share by 10 to 60% of itself, and typically moves a centre by 0.1 eV, or by 0.3 for an early metal's d and 0.7 for a metal's p."}, "notes": ["Our DFT code projects the states on free atoms' orbitals, made orthogonal by Löwdin's method, and our own script averages over energy, so counts and shares are approximate.", "A shell's centre is the mean energy of the middle 80% of its filled states, over all its element's atoms, and its marks are the means around their 10% and 90% points. Its count includes its share of the bonds, so a formally empty shell has one too.", "Energies are from the valence-band top, and states are counted down to −12 eV. A shell may have gaps between its marks, so its centre is a mean and needn't be a level. Weight in a distant band can pull a mark far out, and the centre too.", "The shares of the highest filled and the lowest empty state are means over any states that are degenerate with them. Those within 0.3 eV can differ, since a flatter band nearby can outweigh that state.", "The rest of the states lies in shells that aren't named, such as most elements' outer s, or in no orbital, as between the atoms."], "caution": "Some of these results are doubtful; see the notes after them.", "structure": {"cell": {"a": 6.745, "b": 8.215, "c": 9.551, "alpha": 106.21, "beta": 93.14, "gamma": 108.78}, "sites": [["C", "2i", 0.0281, 0.1748, 0.4978], ["C", "2i", 0.0507, 0.0304, 0.3681], ["C", "2i", 0.2065, 0.4728, 0.9262], ["C", "2i", 0.254, 0.4347, 0.0538], ["C", "2i", 0.2529, 0.6527, 0.9352], ["C", "2i", 0.3394, 0.7942, 0.0655], ["C", "2i", 0.3453, 0.5737, 0.188], ["C", "2i", 0.3848, 0.7528, 0.1915], ["C", "2i", 0.4097, 0.5404, 0.3256], ["H", "2i", -0.001, 0.9525, 0.7357], ["H", "2i", 0.1343, 0.3093, 0.5033], ["H", "2i", 0.135, 0.826, 0.5119], ["H", "2i", 0.1371, 0.3648, 0.8223], ["H", "2i", 0.2168, 0.0375, 0.3746], ["H", "2i", 0.3723, 0.9327, 0.0682], ["H", "2i", 0.4617, 0.6355, 0.5349], ["H", "2i", 0.4571, 0.8602, 0.2946], ["O", "2i", 0.0822, 0.145, 0.6331], ["O", "2i", 0.0772, 0.5732, 0.6983], ["O", "2i", 0.2957, 0.8486, 0.798], ["O", "2i", 0.4126, 0.6655, 0.4466], ["O", "2i", 0.4608, 0.409, 0.3238], ["N", "2i", 0.2052, 0.6942, 0.8004], ["Cl", "2i", 0.1833, 0.2078, 0.0396]], "relaxed_in": "r²SCAN+rVV10", "starting_structure": "a measured one from the Crystallography Open Database"}, "values": {"filled_shells": {"C 2p": {"electrons_per_atom": 2.6, "centre_eV": -5.46, "lower_mark_eV": -9.7, "upper_mark_eV": -1.7}, "H 1s": {"electrons_per_atom": 0.7, "centre_eV": -5.84, "lower_mark_eV": -10.3, "upper_mark_eV": -2.3}, "O 2p": {"electrons_per_atom": 4.5, "centre_eV": -4.28, "lower_mark_eV": -9.0, "upper_mark_eV": -1.5}, "N 2p": {"electrons_per_atom": 1.8, "centre_eV": -8.39, "lower_mark_eV": -9.1, "upper_mark_eV": -6.7}, "Cl 3p": {"electrons_per_atom": 5.0, "centre_eV": -3.57, "lower_mark_eV": -6.9, "upper_mark_eV": -1.5}}, "shares_within_0.3_eV_of_the_valence_band_top_percent": {"O 2p": 64, "C 2p": 21, "H 1s": 11, "the rest": 4}, "shares_within_0.3_eV_of_the_conduction_band_bottom_percent": {"O 2p": 39, "C 2p": 37, "N 2p": 20, "Cl 3p": 1, "the rest": 3}, "shares_of_the_highest_filled_state_percent": {"O 2p": 64, "C 2p": 21, "H 1s": 10, "the rest": 4}, "shares_of_the_lowest_empty_state_percent": {"C 2p": 41, "O 2p": 38, "N 2p": 18, "Cl 3p": 1, "the rest": 3}}, "ground_state": {"method": "r²SCAN+rVV10", "program": "our DFT code", "energy_above_hull_meV_per_atom": 385, "magnetic_order": "none"}, "notes_on_the_results": {"notes": ["What a shell has below the lowest energy that is counted, as in the 2s bands of N, O and F, is left out, so its count can be short. That limit may run through a band here, so the marks and centres of H 1s may depend on it.", "The remaining notes are on the crystal's structure and ground state.", "Its volume ends 6% smaller than in the measured structure from which it began. The calculation leaves out thermal and zero-point expansion.", "In our tests on crystals of molecules, so narrow a gap in r²SCAN+rVV10 was typically 25 to 40% narrower than HSE06's, which may itself be too narrow."]}, "run_times": {"this_property": ["Our DFT code, r²SCAN+rVV10 single point with density of states (48 atoms, 48 k-points, 432-point k-mesh for the density of states): 1.8 min on 16 vCPUs (AMD EPYC)."]}}